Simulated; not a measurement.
{"formula": "Li2Pd", "space_group": "P6/mmm", "property": "Seebeck coefficient against doping and temperature", "of": {"carriers": "holes"}, "method": {"name": "Boltzmann equation at a constant relaxation time, on r²SCAN's bands with spin–orbit coupling", "program": "The DFT code and BoltzTraP2 26.3.1", "known_error": "In our tests on six undoped semimetals at 300 K, it had the wrong sign in four, and missed the measured coefficients by 9 to 177 μV/K. In later tests with the DFT code on ScAs and WSi₂, whose bands overlap by over 1 eV, it had the right signs, and missed their small coefficients by up to 7 μV/K. Our only test on a doped crystal whose bands overlap by over 0.1 eV in r²SCAN was Cu₃SbSe₄, which is really a semiconductor, and there it missed measured coefficients by up to 340 μV/K."}, "notes": ["Each mass is that of one parabolic band with as many holes and the same conductivity or Seebeck coefficient. Those are of the holes alone, and count the undoped crystal's own among them. The Seebeck mass is null where no such band was found.", "The values without an axis are for grains of all orientations side by side.", "While one sign of carrier conducts, the coefficient depends on how the relaxation time changes with energy, and not on its length. The second set of values has scattering in proportion to the density of states, which in doped crystals missed measurements by more, nearly always falling short, and sometimes had the wrong sign. Among undoped semimetals it had the measured sign in CoSi, NbP, NbAs, TaAs and ScAs, but on r²SCAN's bands not in Fe₂VAl.", "Doping only moves the Fermi level in the static crystal's bands, which is crude at 10²¹ per cm³. Phonon drag and polarons are left out, and whether the crystal can be so doped or so heated isn't calculated."], "caution": "Some of these results are doubtful; see the notes after them.", "values": {"net_doping_per_cm3": [1e+18, 1e+19, 1e+20, 1e+21], "seebeck_coefficient_microvolt_per_K": {"300 K": [-3, -3, -3, -4], "600 K": [-7, -7, -7, -7], "900 K": [-10, -10, -10, -11]}, "seebeck_coefficient_with_scattering_by_density_of_states_microvolt_per_K": {"300 K": [-1, -1, -1, -1], "600 K": [-2, -2, -2, -2], "900 K": [-2, -2, -2, -3]}, "seebeck_coefficient_by_axis_microvolt_per_K": {"a": {"300 K": [-7, -7, -7, -8], "600 K": [-15, -15, -15, -15], "900 K": [-22, -22, -22, -23]}, "c": {"300 K": [-1, -1, -1, -1], "600 K": [-2, -2, -2, -2], "900 K": [-3, -3, -3, -3]}}, "conductivity_over_relaxation_time_1e18_per_ohm_m_s": {"300 K": [740, 740, 740, 720], "600 K": [740, 740, 740, 720], "900 K": [740, 740, 740, 720]}, "conductivity_over_relaxation_time_by_axis_1e18_per_ohm_m_s": {"a": {"300 K": [440, 440, 430, 410], "600 K": [440, 440, 430, 410], "900 K": [440, 440, 430, 410]}, "c": {"300 K": [1400, 1400, 1400, 1300], "600 K": [1400, 1400, 1400, 1300], "900 K": [1400, 1400, 1400, 1300]}}, "undoped_seebeck_coefficient_microvolt_per_K": {"300 K": -3, "600 K": -7, "900 K": -10}, "undoped_seebeck_coefficient_with_scattering_by_density_of_states_microvolt_per_K": {"300 K": -1, "600 K": -2, "900 K": -2}, "undoped_seebeck_coefficient_by_axis_microvolt_per_K": {"a": {"300 K": -7, "600 K": -15, "900 K": -22}, "c": {"300 K": -1, "600 K": -2, "900 K": -3}}, "undoped_conductivity_over_relaxation_time_1e18_per_ohm_m_s": {"300 K": 750, "600 K": 740, "900 K": 740}, "undoped_conductivity_over_relaxation_time_by_axis_1e18_per_ohm_m_s": {"a": {"300 K": 440, "600 K": 440, "900 K": 440}, "c": {"300 K": 1400, "600 K": 1400, "900 K": 1400}}, "undoped_carriers_of_each_sign_per_cm3": {"300 K": 9.2e+21, "600 K": 9.2e+21, "900 K": 9.2e+21}, "fermi_level_below_the_valence_band_top_eV": {"300 K": [1.6, 1.6, 1.6, 1.66], "600 K": [1.6, 1.6, 1.6, 1.66], "900 K": [1.6, 1.6, 1.6, 1.66]}, "conductivity_mass_in_electron_masses": {"300 K": [0.68, 0.68, 0.68, 0.71], "600 K": [0.68, 0.68, 0.69, 0.71], "900 K": [0.69, 0.69, 0.69, 0.71]}, "seebeck_mass_in_electron_masses": {"300 K": [null, null, null, null], "600 K": [null, null, null, null], "900 K": [null, null, null, null]}, "overlap_of_these_bands_eV": 2.71}, "structure": {"cell": {"a": 4.224, "c": 2.682}, "sites": [["Li", "2c", "1/3", "2/3", 0], ["Pd", "1b", 0, 0, 0.5]], "relaxed_in": "r²SCAN", "starting_structure": "a measured one from the Crystallography Open Database"}, "ground_state": {"method": "r²SCAN", "program": "dft", "energy_above_hull_meV_per_atom": 0, "magnetic_order": "none"}, "notes_on_the_results": {"notes": ["The undoped crystal's own electrons and holes change the coefficient by 10 μV/K or more up to 10²¹ per cm³ at 300 K, up to 10²¹ at 600 K and up to 10²¹ at 900 K, and the second set's often at heavier doping and lower temperature too. Those values, of which some even have their sign reversed, hang on the overlap, and on giving electrons and holes the same relaxation time. HSE06 gives these bands no gap.", "The bands have an overlap of 2.71 eV, against an overlap of 2.83 eV without spin–orbit coupling. A narrow gap or an overlap can change much with the method, and these results with it.", "Within 0.3 eV of their top, the valence bands have maxima at H (2 valleys). Valleys with a barrier of under 15 meV between them count as one.", "BoltzTraP2 interpolated the bands from 579 k-points that symmetry leaves distinct, and misses further points in and around the overlap by about 5 meV.", "If the real crystal has a gap, even HSE06 may leave it too narrow or closed, since the structure was relaxed without one, which can move the bonds that set it.", "The undoped values hang on the overlap, and the coefficient above all on the assumption that electrons and holes have the same relaxation time.", "No doping that was calculated gives the coefficient the carriers' own sign, so they have no power factor."]}, "run_times": {"this_property": ["r²SCAN+SOC single point with band energies (3 atoms, 1,500 k-points, bands at 96 k-points): 17 s on 4 vCPUs (Intel Xeon).", "r²SCAN+SOC single point with band energies, 2 runs (3 atoms, 1,500 k-points): 6 s (bands at 239 k-points) and 7 s (bands at 276 k-points) on 16 vCPUs (AMD EPYC).", "BoltzTraP2, band interpolation and Boltzmann transport (3 atoms, 5 bands, 579 irreducible k-points): 13 s on 4 vCPUs (AMD EPYC).", "BoltzTraP2, band interpolation and search for valleys (3 atoms, 5 bands, 579 irreducible k-points): 10 s on 4 vCPUs (AMD EPYC).", "Together these used 6.1 vCPU-minutes."]}}